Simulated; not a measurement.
{"formula": "YbAtF", "space_group": "P4/nmm", "property": "effective masses", "method": {"name": "r²SCAN+rVV10 without spin–orbit coupling or phonons, as the bare bands' conductivity masses, averaged over each edge's carriers at 300 K", "program": "The DFT code and BoltzTraP2 26.3.1"}, "notes": ["A carrier's mass is the harmonic mean over directions.", "The distance to the next band is the least at one k-point, among the states within 0.1 eV of the edge.", "Spin–orbit coupling on its heavy atoms can change the masses markedly.", "Spin–orbit coupling splits a degenerate valence top, and can make the holes' density-of-states mass lighter.", "Values are capped at 50 mₑ. A heavier mass is only rough, and the interpolation's noise can make it far too light.", "Coordinates of k are in the reciprocal axes of the conventional cell.", "The remaining notes are on the crystal's structure and ground state.", "Nearly all the compounds of At from which the hull is built are copies of like elements' compounds, so a missing competing phase is likelier than usual.", "r²SCAN puts ytterbium's filled 4f states too high, so the real gap may be much wider than r²SCAN's.", "With spin–orbit coupling a gap in r²SCAN+rVV10 is usually too narrow, so it needn't be nearer the real one than the gap without."], "caution": "Some of these results are doubtful; see the notes after them.", "values": {"electron_mass_mₑ": 0.22, "electron_masses_by_direction_mₑ": {"in the ab plane": 0.2, "along c": 0.26}, "electron_density_of_states_mass_mₑ": 0.21, "effective_density_of_conduction_states_at_300_K_per_cm3": 2.5e+18, "conduction_bottom_at": "Γ", "distance_to_the_next_conduction_band_eV": 0.5, "hole_mass_mₑ": "over 50", "hole_masses_by_direction_mₑ": {"in the ab plane": "over 50", "along c": "over 50"}, "hole_density_of_states_mass_mₑ": "over 50", "valence_top_at": "M", "distance_to_the_next_valence_band_eV": 0.0}, "structure": {"origin_choice": 2, "cell": {"a": 4.045, "c": 9.276}, "sites": [["Yb", "2c", 0.25, 0.25, 0.1385], ["At", "2c", 0.25, 0.25, 0.6772], ["F", "2a", 0.75, 0.25, 0]], "relaxed_in": "r²SCAN+rVV10", "starting_structure": "a guess, made by putting other elements into another crystal's structure, with its cell estimated from like compounds, by learned potentials and a fit to DFT's volumes"}, "ground_state": {"method": "r²SCAN+rVV10", "program": "dft", "energy_above_hull_meV_per_atom": 0, "magnetic_order": "none"}, "notes_on_the_results": {"notes": ["Holes, whose edge lies at M: 170 mₑ in the ab plane and 1300 along c, with a harmonic mean of 240. Their density-of-states mass, with all bands and valleys, is 110 mₑ. Two bands meet at the edge, to within 5 meV.", "HSE06 puts the valence top near k = (0.4, 0.01, 0.5), so the holes' masses may differ from these.", "The gap of these bands, 0.49 eV, is well under HSE06's, 2.63, so a light band's mass is probably too light.", "The interpolation failed our checks on a uniform k-mesh of 384 points, so these masses are from one of 2,700, with any finer points near the band edges.", "r²SCAN+rVV10 puts ytterbium's filled 4f states too high, so the holes here may be theirs where a real crystal's aren't.", "The remaining notes are on the crystal's structure and ground state.", "One compound that might be among its lowest competing phases, Yb₆At₁₃ (structure by analogy, space group P-1, with 38 atoms in its primitive cell), went uncalculated, so the energy above the hull may be too low.", "r²SCAN binds trivalent Yb too weakly, by about 0.6 eV for each Yb atom beyond its usual error, and divalent YbCl₂ by 0.4, in our tests against measurement. Spin–orbit coupling, left out unless a result names it, is strong in At. In our r²SCAN tests it raised four astatides' formation energies by 0.2 eV per At atom, lowered KAtF₄'s by as much, and narrowed the astatides' gaps by up to 0.9 eV.", "Spin–orbit coupling takes the ground state's density of states at the Fermi level from 0.00 to 1.47 per eV per atom."], "on_the_method": {"known_error": "We have no test on bands as narrow as its holes', whose masses depend strongly on the functional, and whose real carriers often hop as small polarons."}}, "run_times": {"this_property": ["r²SCAN+rVV10 single point with band energies, 9 runs (6 atoms, 144 k-points): from 9 s (bands at 51 k-points) to 44 s (bands at 73 k-points) on 4 vCPUs, summing to 4.0 min.", "r²SCAN+rVV10 single point with band energies, 10 runs (6 atoms, 144 k-points): from 11 s to 23 s (both of those: bands at 320 k-points) on 16 vCPUs (Intel Xeon), summing to 3.0 min.", "BoltzTraP2, band interpolation and Boltzmann transport, 2 runs (6 atoms, 15 bands): 20 s (159 irreducible k-points) and 78 s (339 irreducible k-points) on 4 vCPUs (Intel Xeon).", "BoltzTraP2, band interpolation and Boltzmann transport (6 atoms, 15 bands, 931 irreducible k-points): 3.7 min on 32 vCPUs (AMD EPYC).", "Together these used 3.2 vCPU-hours."]}}